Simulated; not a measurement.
{"formula": "Pb7Bi4Se13", "space_group": "C2/m", "property": "relaxed structure and ground state", "method": {"name": "rev-vdW-DF2", "program": "VASP 6.6.1", "in_general": "The crystal is relaxed with density functional theory in VASP, a plane-wave PAW code, using rev-vdW-DF2, a nonlocal van der Waals functional, with spin. DFT starts from a learned potential's guess (PET-MAD or PET-OMat) where that lies near the starting structure, and from the starting structure too where the guess goes far. A few collinear magnetic orders are tried wherever a moment survives, and the relaxation keeps the starting symmetry unless such an order lowers it. All this is at 0 K, for perfectly ordered crystals, without zero-point energy, spin–orbit coupling or a Hubbard U. VASP gives the energies, forces and stresses, and our own optimiser moves the atoms and the cell, with the stress corrected for the finite cutoff.", "caveats": ["Spin–orbit coupling, which is left out, may narrow or close this gap. In our tests on 266 insulators with bismuth, pooled over methods from PBE and r²SCAN to hybrids and G₀W₀, it took 0.45 eV off the gap in the median, and up to 1.7.", "The real crystal has Pb and Bi partly mixed. This is an ordered model of it."]}, "structure": {"cell": {"a": 14.174, "b": 4.25, "c": 23.701, "beta": 96.79}, "sites": [["Pb", "2a", 0, 0, 0], ["Pb", "4i", 0.1474, 0, 0.5411], ["Pb", "4i", 0.2619, 0, 0.2842], ["Pb", "4i", 0.4794, 0, 0.1635], ["Bi", "4i", 0.2576, 0, 0.9138], ["Bi", "4i", 0.4412, 0, 0.6233], ["Se", "2d", 0, 0.5, 0.5], ["Se", "4i", 0.0785, 0, 0.6527], ["Se", "4i", 0.1203, 0, 0.1183], ["Se", "4i", 0.1516, 0, 0.8058], ["Se", "4i", 0.2075, 0, 0.4091], ["Se", "4i", 0.3665, 0, 0.0398], ["Se", "4i", 0.3827, 0, 0.732]], "relaxed_in": "rev-vdW-DF2", "starting_structure": "a calculated one from the Materials Project", "before_relaxation": {"space_group": "C2/m", "cell": {"a": 14.303, "b": 4.3, "c": 23.938, "beta": 97.31}, "sites": [["Pb", "2a", 0, 0, 0], ["Pb", "4i", 0.1465, 0, 0.542], ["Pb", "4i", 0.2673, 0, 0.2819], ["Pb", "4i", 0.4892, 0, 0.1632], ["Bi", "4i", 0.2515, 0, 0.9133], ["Bi", "4i", 0.4385, 0, 0.6227], ["Se", "2d", 0, 0.5, 0.5], ["Se", "4i", 0.0767, 0, 0.6525], ["Se", "4i", 0.1264, 0, 0.1182], ["Se", "4i", 0.1423, 0, 0.8068], ["Se", "4i", 0.2078, 0, 0.4104], ["Se", "4i", 0.3684, 0, 0.0399], ["Se", "4i", 0.3769, 0, 0.7303]]}}, "values": {"volume_Å3_per_atom": 29.53, "density_g_per_cm3": 7.76, "formation_energy_eV_per_atom": -0.477, "band_gap_eV": 0.51, "least_direct_gap_eV": 0.51, "magnetic_order": "none"}, "notes_on_the_results": {"notes": ["Relaxed Pb₇Bi₄Se₁₃: space group C2/m, 24 atoms in the primitive cell, 29.53 Å³ per atom, 7.76 g/cm³", "Neighbours: Pb1, Pb2 and Pb4 have 6 Se at 2.93 to 3.34 Å [PbSe₆ octahedron, uneven bonds, angles 84 to 99°]. Pb3 has 7 Se at 2.95 to 3.34 Å. Bi1 and Bi2 have 6 Se at 2.80 to 3.19 Å [BiSe₆ octahedron, uneven bonds, angles 84 to 94°]. Se1 has 4 Pb at 3.06 Å and 2 Bi at 3.13 Å. Se2 has 2 Bi at 2.91 Å and 3 Pb (1 at 2.93 and 2 at 3.33 Å). Se3 has 2 Bi at 2.90 Å and 3 Pb (1 at 3.10 and 2 at 3.19 Å). Se4 has 1 Bi at 2.81 Å and 4 Pb (2 at 2.97 and 2 at 3.34 Å). Se5 has 2 Bi at 3.03 Å and 4 Pb (2 at 3.09, 1 at 3.15 and 1 at 3.34 Å). Se6 has 3 Bi (2 at 3.05 and 1 at 3.19 Å) and 3 Pb (2 at 3.07 and 1 at 3.17 Å). Se7 has 1 Bi at 2.80 Å and 3 Pb (2 at 2.95 and 1 at 2.97 Å).", "DFT ends in this structure both from the starting structure and from a learned potential's guess.", "Formation energy: −0.477 eV per atom, from fcc Pb (space group Fm-3m), rhombohedral Bi (space group R-3m) and trigonal Se (space group P3_121).", "Magnetism: no moments survive from a start with parallel spins.", "Band gap (rev-vdW-DF2): 0.51 eV, direct, at the zone-boundary point k = (1, 0, −0.5). Spin–orbit coupling, which is left out, may narrow or close this gap. In our tests on 266 insulators with bismuth, pooled over methods from PBE and r²SCAN to hybrids and G₀W₀, it took 0.45 eV off the gap in the median, and up to 1.7. Here k is in the reciprocal axes of the conventional cell."]}, "run_times": {"this_calculation": ["The learned potential PET-MAD, first guess at the structure, which DFT may not use (24 atoms): 15 s on 4 vCPUs (AMD EPYC).", "VASP, rev-vdW-DF2 single point, 3 runs (24 atoms): from 1.9 min to 6.9 min (both of those: 12 k-points, spin-polarised, light settings) on 32 vCPUs, summing to 14 min.", "The learned potential PET-OMat, finite-difference Hessian to precondition DFT's relaxation, 2 runs (24 atoms): 14 to 15 s each on 4 vCPUs (AMD EPYC).", "VASP, rev-vdW-DF2 relaxation, 2 runs (24 atoms): 8.3 min (12 k-points, 4 steps) and 14 min (20 k-points, 5 steps) on 32 vCPUs (AMD EPYC).", "VASP, rev-vdW-DF2 single point with band energies (24 atoms, 40 k-points, bands at 148 k-points): 22 min on 32 vCPUs (AMD EPYC).", "Together these used 32 vCPU-hours."]}}